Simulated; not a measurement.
{"formula": "HgBeTe2", "space_group": "I-42d", "property": "effective masses", "method": {"name": "r²SCAN+rVV10 without spin–orbit coupling or phonons, as the bare bands' conductivity masses, averaged over each edge's carriers at 300 K", "program": "The DFT code and BoltzTraP2 26.3.1", "known_error": "In our tests against HSE06 with spin–orbit coupling, r²SCAN's mean masses were 8% off for the electrons of 12 semiconductors and 13% off for the holes of nine, which were mostly too light."}, "notes": ["A carrier's mass is the harmonic mean over directions.", "The distance to the next band is the least at one k-point, among the states within 0.1 eV of the edge.", "Spin–orbit coupling on its heavy atoms can change the masses markedly.", "Coordinates of k are in the reciprocal axes of the conventional cell.", "The remaining notes are on the crystal's structure and ground state.", "The gap in r²SCAN+rVV10 is typically 20 to 30% too narrow, by our tests.", "With spin–orbit coupling a gap in r²SCAN+rVV10 is usually too narrow, so it needn't be nearer the real one than the gap without."], "caution": "Some of these results are doubtful; see the notes after them.", "structure": {"cell": {"a": 6.126, "c": 11.809}, "sites": [["Hg", "4a", 0, 0, 0], ["Be", "4b", 0, 0, 0.5], ["Te", "8d", 0.302, 0.25, 0.125]], "relaxed_in": "r²SCAN+rVV10", "starting_structure": "a calculated one from the Alexandria database"}, "values": {"electron_mass_mₑ": 0.33, "electron_masses_by_direction_mₑ": {"in the ab plane": 0.23, "along c": 1.6}, "electron_density_of_states_mass_mₑ": 1.0, "effective_density_of_conduction_states_at_300_K_per_cm3": 2.7e+19, "conduction_bottom_at": "near k = (0, 0, 0.4)", "distance_to_the_next_conduction_band_eV": 0.0, "hole_mass_mₑ": 0.5, "hole_masses_by_direction_mₑ": {"in the ab plane": 0.51, "along c": 0.49}, "hole_density_of_states_mass_mₑ": 0.72, "effective_density_of_valence_states_at_300_K_per_cm3": 1.5e+19, "valence_top_at": "Γ", "distance_to_the_next_valence_band_eV": 0.0}, "ground_state": {"method": "r²SCAN+rVV10", "program": "dft", "energy_above_hull_meV_per_atom": 13, "magnetic_order": "none"}, "notes_on_the_results": {"notes": ["HSE06 puts the conduction bottom at Γ, so the electrons' masses may differ from these.", "With spin–orbit coupling the conduction bottom is at Γ, so the electrons' masses may differ from these."]}, "run_times": {"this_property": ["r²SCAN+rVV10 single point with band energies, 2 runs (8 atoms, 75 k-points): 21 s (bands at 1 k-point) and 38 s (bands at 30 k-points) on 4 vCPUs.", "r²SCAN+rVV10 single point with band energies, 5 runs (8 atoms, 75 k-points): from 14 s (bands at 158 k-points) to 42 s (bands at 320 k-points) on 16 vCPUs, summing to 2.4 min.", "BoltzTraP2, band interpolation and Boltzmann transport (8 atoms, 5 bands, 651 irreducible k-points): 18 s on 4 vCPUs (AMD EPYC).", "Together these used 43 vCPU-minutes."]}}